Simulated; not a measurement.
{"formula": "Sr2AmMoO6", "space_group": "P2_1/c", "property": "a calculation that gave no result", "of": {"calculation": "a fit to the energies of spin orders", "settings": {"transition": "Curie"}}, "method": {"name": "a fit to the energies of spin orders, for the crystal as relaxed in r²SCAN+U (U = 2.7 eV on Mo)", "program": "The DFT code for the ground state"}, "notes": ["The remaining notes are on the crystal's structure and ground state.", "Nearly all the compounds of Am from which the hull is built are copies of like elements' compounds, so a missing competing phase is likelier than usual.", "A partly filled 5f shell has several states in r²SCAN, and a calculation can end in one that is up to 0.1 eV per atom above the lowest, with another gap and another ranking of the magnetic orders. In our tests against measurement, r²SCAN bound trivalent americium too weakly, by about 0.8 eV for each Am atom, and tetravalent by 0.4. So it can make americium divalent where it really isn't.", "The ground state's moments on americium are the spins alone, without the orbital moments that spin–orbit coupling brings. In trivalent americium, the usual kind, the orbital moment cancels the spin, so americium may really have no moment.", "r²SCAN puts the filled 5f levels of americium too high and the empty ones too low, so the real gap may be much wider than r²SCAN's, as it was by 1.5 to 2 eV in our tests of three dioxides.", "With spin–orbit coupling a gap in r²SCAN+U is usually too narrow, so it needn't be nearer the real one than the gap without.", "r²SCAN+U can choose the wrong magnetic order, or give one to a crystal that really has none."], "structure": {"cell": {"a": 5.867, "b": 5.946, "c": 10.086, "beta": 125.21}, "sites": [["Sr", "4e", 0.2644, 0.0398, 0.7499], ["Am", "2a", 0, 0, 0], ["Mo", "2d", 0.5, 0, 0.5], ["O", "4e", 0.1841, 0.0309, 0.2757], ["O", "4e", 0.2726, 0.7023, 0.0455], ["O", "4e", 0.361, 0.2291, 0.0546]], "relaxed_in": "r²SCAN+U (U = 2.7 eV on Mo)", "starting_structure": "a guess, made by putting other elements into another crystal's structure, with its cell estimated from like compounds, by learned potentials and a fit to DFT's volumes"}, "ground_state": {"method": "r²SCAN+U", "program": "dft", "energy_above_hull_meV_per_atom": 34, "magnetic_order": "ferromagnetic"}, "notes_on_the_results": {"notes": ["The calculation in r²SCAN+U (U = 2.7 eV on Mo) gave no ordering temperature. The couplings were to be fitted to the energies of collinear orders. 13 runs were made, in cells of up to 40 atoms, of which 2 are left out, for moments that changed their sizes or directions. The k-meshes have 32 to 72 points. That leaves too few to fix the couplings, so there are no values. Spins that turn over or change size with their order don't follow a Heisenberg model."]}, "run_times": {"this_calculation": ["r²SCAN+U single point, 13 runs (spin-polarised): from 19 s (20 atoms, 72 k-points) to 2.7 min (40 atoms, 32 k-points) on 16 vCPUs, summing to 14 min."]}}